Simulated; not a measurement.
{"formula": "Ba3Th2ZrAs6", "space_group": "C2/m", "property": "refractive index and optical absorption", "method": {"name": "r²SCAN+rVV10 by independent particles, moved to HSE06's gap, without excitons, local fields, phonons or spin–orbit coupling", "program": "dft", "known_error": "In our tests on 54 crystals with direct gaps over 1.2 eV, it missed the refractive index measured below the gap by 3% on average, while Abbe numbers were about a quarter too high, and absorption near the edge was often only half the measured."}, "notes": ["Coordinates of k are in the reciprocal axes of the conventional cell.", "The remaining notes are on the crystal's structure and ground state.", "With spin–orbit coupling a gap in r²SCAN+rVV10 is usually too narrow, so it needn't be nearer the real one than the gap without."], "caution": "Some of these results are doubtful; see the notes after them.", "structure": {"cell": {"a": 7.461, "b": 12.925, "c": 7.872, "beta": 108.46}, "sites": [["Ba", "2a", 0, 0, 0], ["Ba", "4g", 0, 0.3316, 0], ["Th", "4h", 0, 0.1664, 0.5], ["Zr", "2d", 0, 0.5, 0.5], ["As", "4i", 0.2518, 0, 0.7096], ["As", "8j", 0.2286, 0.3408, 0.7083]], "relaxed_in": "r²SCAN+rVV10", "starting_structure": "a calculated one from the Alexandria database"}, "values": {"refractive_index_at_long_wavelengths": 3.78, "electronic_permittivity": 14.3, "refractive_index_at_589_nm": 3.33, "refractive_index_at_589_nm_by_polarisation": {"at 30° from c": 2.93, "at 11° from a": 3.45, "along b": 3.57}, "birefringence_at_long_wavelengths": 0.242, "birefringence_at_589_nm": 0.639, "abbe_number": null, "onset_of_direct_absorption_at_1_per_μm_eV": 0.78, "onset_above_band_gap_eV": 0.5, "onset_of_direct_absorption_at_10_per_μm_eV": 1.02, "direct_absorption_at_589_nm_per_μm": 34, "efficiency_of_an_ideal_solar_cell_0.5_μm_thick_by_direct_absorption_percent": 3.3}, "ground_state": {"method": "r²SCAN+rVV10", "program": "dft", "energy_above_hull_meV_per_atom": 21, "magnetic_order": "none"}, "notes_on_the_results": {"notes": ["Every transition is moved up by 0.23 eV, which makes the least direct gap 0.77 eV, as in HSE06. The band gap in HSE06 is 0.28 eV, and without phonons nothing is absorbed between the two.", "The transition across r²SCAN+rVV10's least direct gap, at the zone-boundary point k = (0.5, 0.5, −0.5), is allowed: its Kane energy 2|p|²/m is 1.02 eV, as a mean over polarisations.", "The polarisations' onsets lie close together: their spread, from where one reaches 1 per μm to where all do, is 0.04 eV.", "Up to 8 eV, the mean ε₂, smoothed by 0.1 eV, has peaks of 11 at 2.0 eV, 9.8 at 4.0 eV and 8.8 at 6.0 eV.", "Light of 589 nm lies above the direct gap, so the index there is the real part of a complex one, which we haven't tested and which can change fast with the wavelength. The mean index doesn't rise from 656 nm to 486, where it is 3.64 and 2.74, so it has no Abbe number.", "Sunlight (AM1.5G) offers 69.0 mA/cm² above the band gap of 0.28 eV, of which a film 500 nm thick on a mirror, with no reflection at its front, absorbs 55.5 by direct transitions. With only the radiative loss of a perfect absorber with that gap, a film's efficiency would be 3.3%.", "Spin–orbit coupling, which is left out, narrows the least direct gap by 0.20 eV, and may move the onsets by as much. A solar cell's efficiency could be far from this one.", "The onsets share the error of HSE06's gap. In our tests on 27 semiconductors to which it gave under 1 eV, HSE06 missed the measured gap by 0.2 eV on average.", "The remaining notes are on the crystal's structure and ground state.", "In r²SCAN+rVV10, a gap as narrow as this crystal's is often half the real one, or less."]}, "run_times": {"this_property": ["HSE06 single point with band energies, 2 runs (12 atoms, 45 k-points, bands at 7 k-points): 54 to 91 s each on 16 vCPUs (Intel Xeon).", "r²SCAN+rVV10 single point with independent-particle optics (12 atoms, 100 k-points, 186 bands, k·p interpolation between the k-points): 50 s on 16 vCPUs (Intel Xeon).", "r²SCAN+rVV10 single point with independent-particle optics (12 atoms, 100 k-points, 1 k-point for the optics, 64 empty bands): 23 s on 16 vCPUs (Intel Xeon).", "Together these used 58 vCPU-minutes."]}}